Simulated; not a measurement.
{"formula": "ZrTaMoIr", "space_group": "F-43m", "property": "optical response and colour of a metal", "method": {"name": "r²SCAN", "program": "dft", "known_error": "In our tests on 21 metals, its reflectance near 633 nm missed the measured one by 4 percentage points in the median, but by 19 to 28 in copper, TiN and AuAl₂, and in an earlier test by 38 in VN."}, "notes": ["The spectrum is that of independent particles, without local fields or spin–orbit coupling. The free electrons' damping isn't calculated, but taken as 0.1 eV. The transitions between bands are smeared by 0.1 eV, and their lifetimes, which would smooth peaks and dips, are left out.", "A reflectance is a flat surface's at normal incidence, and the colour is that of its mirror reflection in daylight. They and ε are means over polarisations. The film is free-standing and has that mean ε, and the sunlight is AM1.5G. The sphere is far smaller than the wavelength, and a value for a range is a mean over photon energy. The dip is the lowest clear local minimum from 390 to 750 nm, and its place is only rough.", "The lowest plasmon is taken as the first energy at which ε₁ rises through zero with an ε₂ under 2, or under 5 if that zero is sharp. The strongest peak of energy loss can lie far higher. Over 8 eV ε₁ often grazes zero, so the plasmon can be many eV wide, and another zero could have counted. Its energy hasn't been tested against measurement."], "structure": {"cell": {"a": 6.479}, "sites": [["Zr", "4a", 0, 0, 0], ["Ta", "4b", 0.5, 0.5, 0.5], ["Mo", "4c", 0.25, 0.25, 0.25], ["Ir", "4d", 0.75, 0.75, 0.75]], "relaxed_in": "r²SCAN", "starting_structure": "a calculated one from the Alexandria database"}, "values": {"unscreened_plasma_energy_of_free_electrons_eV": 3.38, "lowest_plasmon_eV": 14.49, "interband_onset_eV": null, "reflectance_percent": {"450 nm": 62, "550 nm": 55, "633 nm": 56, "650 nm": 56}, "permittivity_at_633_nm": {"ε1": 10, "ε2": 29}, "dip_in_reflectance": {"wavelength_nm": 570, "reflectance_percent": 54}, "interband_ε2": {"0.5 eV": 47, "0.75 eV": 35, "1 eV": 40, "1.25 eV": 33, "1.5 eV": 30, "2 eV": 28, "3 eV": 28, "5 eV": 14}, "colour_CIELAB": {"L*": 80, "a*": 1, "b*": -6, "C*": 6}, "sunlight_absorbed_by_an_opaque_piece_percent": 41, "daylight_through_a_10_nm_film_percent": 14, "absorption_of_a_small_sphere_in_water_um2_per_um3": {"400 to 700 nm": 7.3, "700 to 1350 nm": 3.2}, "mean_interband_ε2_from_800_to_2500_nm": 35}, "ground_state": {"method": "r²SCAN", "program": "dft", "energy_above_hull_meV_per_atom": 45, "magnetic_order": "none"}, "notes_on_the_results": {"notes": ["The mean ε₁ first rises through zero at 0.61 eV, but with an ε₂ of 37 that is too damped to count as a plasmon. The lowest zero that is sharp, or has little loss, is the plasmon at 14.49 eV.", "Up to 8 eV, the mean ε₂ of the transitions between bands has a local peak of 40 at 2.6 eV. It is already over 1 at 0.3 eV, the lowest energy that is looked at, so no onset is given. A clear window, in which it stays under 1 just above the plasmon, is looked for only where the plasmon lies under 5 eV.", "The absorption of a small sphere of it in water has no strong, clear peak between 0.5 and 5 eV, but rises to 38 μm² per μm³ by 5 eV. The sphere's plasmon needs ε₁ near −3.5 and a small ε₂."]}, "run_times": {"this_property": ["r²SCAN single point with independent-particle optics (4 atoms, 1,024 k-points, 70 bands, k·p interpolation between the k-points): 31 s on 4 vCPUs (AMD EPYC)."]}}